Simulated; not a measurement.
{"formula": "Cs2BeTiS4", "space_group": "Fddd", "property": "relaxed structure and formation energy", "method": {"name": "r²SCAN+rVV10", "program": "dft"}, "notes": ["A learned potential took the relaxation's first steps, and DFT finished it. No distortion of lower symmetry was looked for, except any that an order of spins or orbitals brings, so the crystal may be unstable against one.", "The hull is built from a list of measured and predicted phases of these elements, in the same method. Most of those were relaxed by a learned potential and then loosely by DFT, which in a few left the potential's cell as it was.", "In our tests the cohesive energies of 22 transition metals missed by 0.4 eV per atom on average, and a compound carries its elements' errors in proportion.", "The gap in r²SCAN+rVV10 is typically 20 to 30% too narrow, by our tests."], "structure": {"origin_choice": 2, "cell": {"a": 5.495, "b": 13.768, "c": 24.595}, "sites": [["Cs", "16g", 0.125, 0.125, 0.4491], ["Be", "8a", 0.125, 0.125, 0.125], ["Ti", "8b", 0.125, 0.125, 0.625], ["S", "32h", 0.1111, 0.2869, 0.3258]], "relaxed_in": "r²SCAN+rVV10", "before_relaxation": {"source": "a calculated one from the Alexandria database", "space_group": "Fddd", "origin_choice": 2, "cell": {"a": 5.508, "b": 14.282, "c": 25.346}, "sites": [["Cs", "16g", 0.125, 0.125, 0.4495], ["Be", "8a", 0.125, 0.125, 0.125], ["Ti", "8b", 0.125, 0.125, 0.625], ["S", "32h", 0.11, 0.2893, 0.3271]]}}, "values": {"formation_energy_eV_per_atom": -1.547, "energy_above_hull_meV_per_atom": 7, "cohesive_energy_eV_per_atom": 4.38, "band_gap_eV": 2.41, "gap_is_direct": true, "least_direct_gap_eV": 2.41, "density_g_per_cm3": 3.22, "volume_Å3_per_atom": 29.07, "magnetic_order": "none", "dimensions_of_bonding": 3, "is_polar": false, "nearest_neighbours_Å": {"Be–S": 2.15, "Ti–S": 2.24, "Cs–S": 3.53}, "neighbours": {"Cs": "8 S at 3.53 to 3.77 Å", "Be": "4 S at 2.15 Å [BeS₄ tetrahedron]", "Ti": "4 S at 2.24 Å [TiS₄ tetrahedron, angles 100 to 115°]", "S": "1 Be at 2.15 Å, 1 Ti at 2.24 Å and 4 Cs at 3.53 to 3.77 Å"}, "shortest_distances_of_other_pairs_Å": {"Be–Ti": 2.75}, "lowest_mixture_of_other_formulas": [{"formula": "Cs2TiS3", "space_group": "Cmcm", "share_of_atoms": 0.75, "formation_energy_eV_per_atom": -1.66, "structure_is_from": "the Materials Project"}, {"formula": "BeS", "space_group": "F-43m", "share_of_atoms": 0.25, "formation_energy_eV_per_atom": -1.237, "structure_is_from": "the Materials Project"}], "energy_above_that_mixture_meV_per_atom": 7}, "notes_on_the_results": {"notes": ["Through its 4 S, Be shares edges with 2 Ti. Through its 4 S, Ti shares edges with 2 Be. That count leaves out Cs.", "The formation energy is relative to bcc Cs, hcp Be, ω-Ti (lower in r²SCAN+rVV10 than its usual form) and orthorhombic S₈.", "Another structure of this formula, one built by analogy with a form of Cs₂MnTiS₄, in space group Fddd too, lies 3 meV per atom below the crystal, which counts as a tie, and has nearly the same volume.", "No moments survive from a start with parallel spins.", "The band gap is direct, at Γ."], "on_the_method": {"known_error": "On compounds with a large volume per atom in our tests, it missed measured formation enthalpies by 0.06 eV per atom and volumes by 1.7% on average. Its competing phases and elements may have used any of our builds. Put on one zero, their energies agreed within 0.13 meV per atom in nine of ten, but about one magnetic run in fifty ended in another state."}}, "run_times": {"relaxation_and_ground_state": ["The learned potential PET-MAD, first guess at the structure, which DFT may not use (16 atoms): 16 s on 4 vCPUs (AMD EPYC).", "r²SCAN+rVV10 single point, 2 runs (16 atoms): 26 s (20 k-points, spin-polarised) and 28 s (80 k-points) on 4 vCPUs (Intel Xeon).", "r²SCAN+rVV10 relaxation (16 atoms, 20 k-points, 5 steps): 10 s on 16 vCPUs (Intel Xeon).", "r²SCAN+rVV10 single point with band energies (16 atoms, 20 k-points, bands at 63 k-points): 15 s on 16 vCPUs (Intel Xeon).", "r²SCAN+rVV10 single point with band energies (16 atoms, 20 k-points, bands at 5 k-points): 18 s on 4 vCPUs (Intel Xeon).", "Together these used 13 vCPU-minutes."]}}